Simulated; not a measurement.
{"formula": "C10H18N2S2", "space_group": "C2/c", "property": "spin–orbit splittings at the band edges", "method": {"name": "r²SCAN with spin–orbit coupling", "program": "dft", "known_error": "In our tests on 11 semiconductors with no atom heavier than tellurium, r²SCAN's split-off energies were typically 5% under the measured ones (in Carrier and Wei, arXiv:cond-mat/0403409), while its gaps are usually too narrow, and its spin splittings have had only one test against measurement (Sakano et al., arXiv:1205.3005)."}, "notes": ["The bands, and so the gap, were made self-consistent with spin–orbit coupling, with no atom moved.", "The crystal has an inversion, which with time reversal keeps every level twofold, so no band's spins are split.", "Coordinates of k are in the reciprocal axes of the conventional cell."], "caution": "The crystal's structure or ground state is in some doubt; see the notes after the results.", "values": {"r²SCAN_gap_without_the_coupling_eV": 1.85, "r²SCAN_gap_with_the_coupling_eV": 1.85, "valence_top_at": "near k = (0.08, 0.25, 0)", "conduction_bottom_at": "zone-boundary point k = (1, 0, 0)", "valence_spin_splitting_meV": 0, "valence_spin_splitting_coefficient_α_eV_Å": 0, "conduction_spin_splitting_meV": 0, "conduction_spin_splitting_coefficient_α_eV_Å": 0}, "structure": {"cell": {"a": 17.688, "b": 7.072, "c": 9.41, "beta": 93.62}, "sites": [["C", "8f", 0.0378, 0.0258, 0.2159], ["C", "8f", 0.0406, 0.3573, 0.2785], ["C", "8f", 0.1473, 0.3271, 0.0355], ["C", "8f", 0.1524, 0.2089, 0.1711], ["C", "8f", 0.2071, 0.2908, 0.2864], ["H", "8f", 0.0441, 0.3576, 0.395], ["H", "8f", 0.0692, 0.4824, 0.2414], ["H", "8f", 0.1078, 0.2646, -0.0453], ["H", "8f", 0.1294, 0.4718, 0.0566], ["H", "8f", 0.1697, 0.0656, 0.1453], ["H", "8f", 0.1929, 0.4372, 0.3107], ["H", "8f", 0.2066, 0.208, 0.3844], ["H", "8f", 0.2031, 0.3362, -0.0071], ["H", "8f", 0.2646, 0.2896, 0.2505], ["N", "8f", 0.0766, 0.1875, 0.2253], ["S", "8f", 0.0665, 0.1682, 0.6336]], "relaxed_in": "r²SCAN+rVV10", "starting_structure": "a measured one from the Crystallography Open Database"}, "ground_state": {"method": "r²SCAN+rVV10", "program": "dft", "energy_above_hull_meV_per_atom": 125, "magnetic_order": "none"}, "notes_on_the_results": {"notes": ["Without the coupling, neither edge is a threefold level that lies clear of the other bands, so no split-off energy is given.", "The remaining notes are on the crystal's structure and ground state.", "The crystal's relaxation moved far from the starting structure.", "Its volume ends 8% smaller than in the measured structure from which it began. The calculation leaves out thermal and zero-point expansion.", "In our tests on crystals of molecules, so narrow a gap in r²SCAN+rVV10 was typically 25 to 40% narrower than HSE06's, which may itself be too narrow."]}, "run_times": {"this_property": ["r²SCAN single point, 2 runs (64 atoms): 5 s (24 k-points) and 14 s (80 k-points) on 16 vCPUs (AMD EPYC).", "r²SCAN single point with band energies, 2 runs (64 atoms, 24 k-points): 11 s (bands at 15 k-points) and 17 s (bands at 51 k-points) on 16 vCPUs.", "r²SCAN+SOC single point with band energies (64 atoms, 24 k-points, with a search for the band edges over many further k-points): 21 s on 16 vCPUs (AMD EPYC).", "Together these used 18 vCPU-minutes."]}}